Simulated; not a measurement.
{"formula": "LaY2Mg", "space_group": "P4/mmm", "property": "optical response and colour of a metal", "method": {"name": "r²SCAN", "program": "dft", "known_error": "In our tests on 21 metals, its reflectance near 633 nm missed the measured one by 4 percentage points in the median, but by 19 to 28 in copper, TiN and AuAl₂, and in an earlier test by 38 in VN."}, "notes": ["The spectrum is that of independent particles, without local fields or spin–orbit coupling. The free electrons' damping isn't calculated, but taken as 0.1 eV. The transitions between bands are smeared by 0.1 eV, and their lifetimes, which would smooth peaks and dips, are left out.", "A reflectance is a flat surface's at normal incidence, and the colour is that of its mirror reflection in daylight. They and ε are means over polarisations. The film is free-standing and has that mean ε, and the sunlight is AM1.5G. The sphere is far smaller than the wavelength, and a value for a range is a mean over photon energy. The dip is the lowest clear local minimum from 390 to 750 nm, and its place is only rough.", "These are the figures of the magnetic order that is given, and can change much with that order. The plasma energy and colour can be far off if the moments are false. r²SCAN misplaces the f levels of La, so the transitions from or to them are unreliable.", "The lowest plasmon is taken as the first energy at which ε₁ rises through zero with an ε₂ under 2, or under 5 if that zero is sharp. The strongest peak of energy loss can lie far higher. Over 8 eV ε₁ often grazes zero, so the plasmon can be many eV wide, and another zero could have counted. Its energy hasn't been tested against measurement.", "The remaining notes are on the crystal's structure and ground state.", "r²SCAN can give a metal moments that are too large, or that the real one lacks, and can choose the wrong order."], "structure": {"cell": {"a": 3.818, "c": 8.774}, "sites": [["La", "1a", 0, 0, 0], ["Y", "2h", 0.5, 0.5, 0.2818], ["Mg", "1b", 0, 0, 0.5]], "relaxed_in": "r²SCAN", "starting_structure": "a calculated one from the Alexandria database"}, "values": {"unscreened_plasma_energy_of_free_electrons_eV": 3.07, "least_unscreened_plasma_energy_over_polarisations_eV": 1.17, "polarisation_of_plasmon_and_onset": "across c", "lowest_plasmon_eV": 10.77, "interband_onset_eV": null, "reflectance_percent": {"450 nm": 62, "550 nm": 58, "633 nm": 54, "650 nm": 53}, "permittivity_at_633_nm": {"ε1": -0.03, "ε2": 20}, "dip_in_reflectance": {"wavelength_nm": 660, "reflectance_percent": 53}, "interband_ε2": {"0.5 eV": 37, "0.75 eV": 32, "1 eV": 37, "1.25 eV": 29, "1.5 eV": 23, "2 eV": 21, "3 eV": 8.2, "5 eV": 3.5}, "plasmonic_quality_−ε1/ε2_at_633_nm": 0.0, "colour_CIELAB": {"L*": 81, "a*": -1, "b*": -4, "C*": 4}, "sunlight_absorbed_by_an_opaque_piece_percent": 41, "daylight_through_a_10_nm_film_percent": 22, "width_of_hyperbolic_range_eV": 0.0, "absorption_of_a_small_sphere_in_water_um2_per_um3": {"400 to 700 nm": 18, "700 to 1350 nm": 5.6}, "mean_interband_ε2_from_800_to_2500_nm": 32}, "ground_state": {"method": "r²SCAN", "program": "dft", "energy_above_hull_meV_per_atom": 19, "magnetic_order": "antiferromagnetic"}, "notes_on_the_results": {"notes": ["The free electrons' plasma energy is 3.07 eV (3.7 across c and 1.2 along c). The plasmon is given for light polarised across c, where the crystal conducts best. That polarisation's ε₁ first rises through zero at 0.84 eV, but with an ε₂ of 28 that is too damped to count as a plasmon. The lowest zero that is sharp, or has little loss, is the plasmon at 10.77 eV.", "Up to 8 eV, the mean ε₂ of the transitions between bands has local peaks of 40 at 0.9 eV and 3.5 at 6.7 eV. For light polarised across c, the ε₂ of the transitions between bands is already over 1 at 0.3 eV, the lowest energy that is looked at, so no onset is given. A clear window, in which it stays under 1 just above the plasmon, is looked for only where the plasmon lies under 5 eV.", "At 633 nm, depending on the polarisation, it reflects 53% across c and 56% along c, a contrast of 3 points.", "The absorption of a small sphere of it in water has no strong, clear peak between 0.5 and 5 eV, but rises to 129 μm² per μm³ by 5 eV. The sphere's plasmon needs ε₁ near −3.5 and a small ε₂.", "From 1.28 eV to 1.96 eV, ε₁ is negative for one polarisation and positive for another, and that is the widest of several such stretches. But to count as hyperbolic it has to be larger in size than ε₂ in both, and no such range is 0.05 eV wide. Within that stretch it comes nearest at 1.72 eV, where ε is −3.4 + 17i across c and 3.3 + 22i along c."]}, "run_times": {"this_property": ["r²SCAN single point with independent-particle optics (8 atoms, 324 k-points, 162-point k-mesh for the optics, 159 bands, k·p interpolation between the k-points, spin-polarised): 2.6 min on 4 vCPUs (AMD EPYC)."]}}